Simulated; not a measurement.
{"formula": "LaRuPd2Ga4", "space_group": "R-3m", "property": "Mössbauer parameters", "of": {"nucleus": "99Ru"}, "method": {"name": "r²SCAN", "program": "dft", "known_error": "In our tests its isomer shifts missed 11 measured ones by 0.06 mm/s on average, of a range of 1.9."}, "notes": ["The parameters are for atoms at rest. Velocities are for the γ ray of 89.4 keV. The coupling is eQVzz, for the excited level's tabulated quadrupole moment Q of +231 mb (Stone, IAEA, INDC(NDS)-0833, 2021).", "The isomer shift is against Ru metal, from the density at the nucleus by a straight line that is fitted to the measured shifts of 11 sites. Four of those are complex ions, which we calculated in salts of our own choice. We haven't compared this nucleus's calculated couplings with measured ones."], "values": {"sites": {"Ru": {"isomer_shift_mm_per_s": -0.61, "quadrupole_coupling_mm_per_s": -0.05, "Vzz_1e21_V_per_m2": -0.67, "asymmetry": 0, "Vzz_axis": "along c (towards a neighbouring Ga)"}}}, "structure": {"cell": {"a": 4.245, "c": 27.306}, "sites": [["La", "3a", 0, 0, 0], ["Ru", "3b", 0, 0, 0.5], ["Pd", "6c", 0, 0, 0.2325], ["Ga", "6c", 0, 0, 0.135], ["Ga", "6c", 0, 0, 0.4051]], "relaxed_in": "r²SCAN", "starting_structure": "a calculated one from the Alexandria database"}, "ground_state": {"method": "r²SCAN", "program": "dft", "energy_above_hull_meV_per_atom": 77, "magnetic_order": "none"}, "notes_on_the_results": {"notes": ["By Löwdin's projections, Ru's d orbitals hold 7.60 electrons, and dxy + dx²−y² − (dxz + dyz)/2 − dz² is +0.07, with z along the axis of Vzz. These counts move charge from anions to cations, so they compare only between sites with like neighbours, and to about 0.03 electron. A positive imbalance makes Vzz more positive, but uneven p orbitals, which aren't counted, often outweigh it."]}, "run_times": {"this_property": ["r²SCAN single point with electric field gradients (8 atoms, 3,267 k-points): 18 s on 16 vCPUs (AMD EPYC).", "r²SCAN single point with electric field gradients (8 atoms, 1,350 k-points): 23 s on 4 vCPUs (AMD EPYC).", "r²SCAN single point (8 atoms, 722 k-points): 26 s on 4 vCPUs (AMD EPYC).", "Together these used 8.1 vCPU-minutes."]}}